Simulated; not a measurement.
{"material": "amorphous Zr₀.₈Nb₀.₂O₂.₁ on 4H-SiC", "family": "amorphous insulators on GaN and silicon carbide", "design": {"channel": "4H-SiC", "host": "Zr", "guest": "Nb", "share": 0.2, "nitrogen": 0}, "what": "one periodic stack of amorphous Zr₀.₈Nb₀.₂O₂.₁ and 4H-SiC(0001), with two interfaces", "formula": "Nb6Zr24C120H24O75Si120", "method": "Quenched from the melt with the learned potential PET-MAD, and partly relaxed in r²SCAN with the channel's inner planes held. The barriers use this stack's line-up, HSE06 edges for the channel, and dielectric-dependent PBE0 edges for the vibrating glass. The channel is two mirrored halves, whose backs are capped with hydrogen and face each other across a gap.", "check_against_measurements": {"summary": "Barriers for holes were compared with 18 photoemission values from three groups, mostly of simple oxides on GaN. A change of insulator within one group's values was 0.63 eV off, against 1.03 eV for predicting no change, but among the metal oxides alone it was hardly better than predicting no change. Barriers for electrons failed the same check (1.6 eV off, no better than no change), and oxynitrides, the interface's own dipole and the other properties are unchecked.", "properties": {"barrier for holes": {"bar": "missed, with an error in a change of 0.63 eV, where 0.5 was allowed and predicting no change gives 1.03", "least_change_taken_as_resolved": "0.65 eV"}}, "failed": {"barrier for electrons": "an error in a change of 1.63 eV, against a bar of 0.50 and 1.60 for predicting no change"}}, "known_limit": "Against 12 measured cases on GaN and SiC, ten of this method's conduction edges were within about 0.8 eV, as often high as low. MgO's was about 3 eV too low, and that of an oxide of Al and Ti 1.5 eV too high. So a change in the barrier for electrons between insulators was no better than predicting none.", "caveats": ["By our own rule, a cell is partly crystallised if its cations' strongest Bragg peak is over half a perfect crystal's. Glassy ones have 0.15 to 0.4 of it, and some lie between.", "The hybrid's gaps of these glasses can miss those of real films by about 2 eV either way. Silica's is 9.9 eV against a measured 8.9 (Afanas'ev and Stesmans, 2000), and MgO's barriers on GaN are 2.3 eV for holes and 0.1 for electrons, against a measured 1.2 and 2.8 (Supardan and colleagues, 2019)."], "quench_ps": 13.8, "partly_crystallised": false, "strongest_bragg_peak_of_the_cations": 0.327, "barriers_ev": {"electrons": -0.129, "holes": 2.264}, "r2scan_gap_at_one_k_point_ev": 1.959, "largest_force_left_ev_angstrom": 0.054, "structure_from_learned_potential": {"lattice_angstrom": [[9.228, 5.328, 0.0], [-9.228, 5.328, 0.0], [0.0, 0.0, 43.663]], "sites_fractional": [["Si", 0.0041, 0.5056, 0.6253], ["Si", 0.1725, 0.838, 0.6263], ["Si", 0.0049, 0.0024, 0.6286], ["Si", 0.1667, 0.3372, 0.6276], ["Si", 0.3381, 0.6693, 0.6287], ["Si", 0.3346, 0.1697, 0.6259], ["Si", 0.4994, 0.4982, 0.6284], ["Si", 0.6687, 0.8438, 0.6313], ["Si", 0.5023, 0.0055, 0.6277], ["Si", 0.6673, 0.3354, 0.6271], ["Si", 0.8374, 0.6689, 0.6289], ["Si", 0.8377, 0.174, 0.6286], ["C", 0.1723, 0.6707, 0.6131], ["C", 0.3372, 0.0049, 0.6122], ["C", 0.1676, 0.1707, 0.6133], ["C", 0.3352, 0.5016, 0.6135], ["C", 0.5023, 0.8373, 0.6142], ["C", 0.5017, 0.336, 0.6125], ["C", 0.6681, 0.6714, 0.6167], ["C", 0.8371, 0.005, 0.6152], ["C", 0.6707, 0.1702, 0.6134], ["C", 0.8346, 0.5029, 0.6132], ["C", 0.0016, 0.8345, 0.6134], ["C", 0.0015, 0.3364, 0.6127], ["Si", 0.1682, 0.6675, 0.5699], ["Si", 0.3342, 0.0008, 0.5695], ["Si", 0.1665, 0.1674, 0.57], ["Si", 0.3336, 0.5001, 0.5702], ["Si", 0.5005, 0.8339, 0.5707], ["Si", 0.5001, 0.3338, 0.5697], ["Si", 0.6669, 0.668, 0.5713], ["Si", 0.8336, 0.0007, 0.571], ["Si", 0.6675, 0.1671, 0.5701], ["Si", 0.8333, 0.5006, 0.5699], ["Si", 0.9997, 0.8333, 0.5702], ["Si", 0.9998, 0.3331, 0.5697], ["C", 0.1667, 0.5, 0.5557], ["C", 0.3333, 0.8333, 0.5557], ["C", 0.1667, 1.0, 0.5557], ["C", 0.3333, 0.3333, 0.5557], ["C", 0.5, 0.6667, 0.5557], ["C", 0.5, 0.1667, 0.5557], ["C", 0.6667, 0.5, 0.5557], ["C", 0.8333, 0.8333, 0.5557], ["C", 0.6667, 1.0, 0.5557], ["C", 0.8333, 0.3333, 0.5557], ["C", 0.0, 0.6667, 0.5557], ["C", 0.0, 0.1667, 0.5557], ["Si", 0.1667, 0.5, 0.5123], ["Si", 0.3333, 0.8333, 0.5123], ["Si", 0.1667, 1.0, 0.5123], ["Si", 0.3333, 0.3333, 0.5123], ["Si", 0.5, 0.6667, 0.5123], ["Si", 0.5, 0.1667, 0.5123], ["Si", 0.6667, 0.5, 0.5123], ["Si", 0.8333, 0.8333, 0.5123], ["Si", 0.6667, 1.0, 0.5123], ["Si", 0.8333, 0.3333, 0.5123], ["Si", 0.0, 0.6667, 0.5123], ["Si", 0.0, 0.1667, 0.5123], ["C", 0.1667, 0.6667, 0.4979], ["C", 0.3333, 0.0, 0.4979], ["C", 0.1667, 0.1667, 0.4979], ["C", 0.3333, 0.5, 0.4979], ["C", 0.5, 0.8333, 0.4979], ["C", 0.5, 0.3333, 0.4979], ["C", 0.6667, 0.6667, 0.4979], ["C", 0.8333, 0.0, 0.4979], ["C", 0.6667, 0.1667, 0.4979], ["C", 0.8333, 0.5, 0.4979], ["C", 0.0, 0.8333, 0.4979], ["C", 0.0, 0.3333, 0.4979], ["Si", 0.1667, 0.6667, 0.4546], ["Si", 0.3333, 0.0, 0.4546], ["Si", 0.1667, 0.1667, 0.4546], ["Si", 0.3333, 0.5, 0.4546], ["Si", 0.5, 0.8333, 0.4546], ["Si", 0.5, 0.3333, 0.4546], ["Si", 0.6667, 0.6667, 0.4546], ["Si", 0.8333, 0.0, 0.4546], ["Si", 0.6667, 0.1667, 0.4546], ["Si", 0.8333, 0.5, 0.4546], ["Si", 0.0, 0.8333, 0.4546], ["Si", 0.0, 0.3333, 0.4546], ["C", 1.0, 0.5, 0.4403], ["C", 0.1667, 0.8333, 0.4403], ["C", 0.0, 0.0, 0.4403], ["C", 0.1667, 0.3333, 0.4403], ["C", 0.3333, 0.6667, 0.4403], ["C", 0.3333, 0.1667, 0.4403], ["C", 0.5, 0.5, 0.4403], ["C", 0.6667, 0.8333, 0.4403], ["C", 0.5, 1.0, 0.4403], ["C", 0.6667, 0.3333, 0.4403], ["C", 0.8333, 0.6667, 0.4403], ["C", 0.8333, 0.1667, 0.4403], ["Si", 1.0, 0.5, 0.397], ["Si", 0.1667, 0.8333, 0.397], ["Si", 0.0, 0.0, 0.397], ["Si", 0.1667, 0.3333, 0.397], ["Si", 0.3333, 0.6667, 0.397], ["Si", 0.3333, 0.1667, 0.397], ["Si", 0.5, 0.5, 0.397], ["Si", 0.6667, 0.8333, 0.397], ["Si", 0.5, 1.0, 0.397], ["Si", 0.6667, 0.3333, 0.397], ["Si", 0.8333, 0.6667, 0.397], ["Si", 0.8333, 0.1667, 0.397], ["C", 0.1667, 0.6667, 0.3825], ["C", 0.3333, 0.0, 0.3825], ["C", 0.1667, 0.1667, 0.3825], ["C", 0.3333, 0.5, 0.3825], ["C", 0.5, 0.8333, 0.3825], ["C", 0.5, 0.3333, 0.3825], ["C", 0.6667, 0.6667, 0.3825], ["C", 0.8333, 0.0, 0.3825], ["C", 0.6667, 0.1667, 0.3825], ["C", 0.8333, 0.5, 0.3825], ["C", 0.0, 0.8333, 0.3825], ["C", 0.0, 0.3333, 0.3825], ["H", 0.1667, 0.6667, 0.358], ["H", 0.3333, 0.0, 0.358], ["H", 0.1667, 0.1667, 0.358], ["H", 0.3333, 0.5, 0.358], ["H", 0.5, 0.8333, 0.358], ["H", 0.5, 0.3333, 0.358], ["H", 0.6667, 0.6667, 0.358], ["H", 0.8333, 0.0, 0.358], ["H", 0.6667, 0.1667, 0.358], ["H", 0.8333, 0.5, 0.358], ["H", 0.0, 0.8333, 0.358], ["H", 0.0, 0.3333, 0.358], ["Si", 0.0003, 0.5018, 0.9996], ["Si", 0.167, 0.8371, 0.9997], ["Si", 0.9982, 0.0024, 0.0006], ["Si", 0.1657, 0.3349, 0.9997], ["Si", 0.3295, 0.6694, 0.9984], ["Si", 0.3329, 0.1685, 0.001], ["Si", 0.4997, 0.5059, 0.0007], ["Si", 0.6648, 0.836, 0.0001], ["Si", 0.4997, 0.0024, 0.9999], ["Si", 0.6637, 0.3356, 0.0002], ["Si", 0.8319, 0.6701, 0.0006], ["Si", 0.8347, 0.1704, 0.9983], ["C", 0.1646, 0.6692, 0.014], ["C", 0.3326, 0.0018, 0.0148], ["C", 0.1664, 0.1688, 0.0145], ["C", 0.3318, 0.5034, 0.0138], ["C", 0.4971, 0.8342, 0.014], ["C", 0.4986, 0.3369, 0.0147], ["C", 0.6664, 0.6698, 0.015], ["C", 0.8316, 0.0032, 0.0142], ["C", 0.6672, 0.1697, 0.0136], ["C", 0.8328, 0.5019, 0.0139], ["C", 0.9997, 0.8352, 0.0145], ["C", 0.9998, 0.336, 0.0143], ["Si", 0.1664, 0.6671, 0.0573], ["Si", 0.333, 1.0, 0.0577], ["Si", 0.1666, 0.1671, 0.0577], ["Si", 0.3329, 0.5009, 0.0573], ["Si", 0.4992, 0.8332, 0.0573], ["Si", 0.4998, 0.3339, 0.0578], ["Si", 0.6667, 0.6673, 0.0579], ["Si", 0.8329, 0.0008, 0.0574], ["Si", 0.6671, 0.1672, 0.0572], ["Si", 0.8335, 0.5002, 0.0574], ["Si", 0.0001, 0.8335, 0.0576], ["Si", 0.9999, 0.3337, 0.0573], ["C", 0.1667, 0.5, 0.072], ["C", 0.3333, 0.8333, 0.072], ["C", 0.1667, 1.0, 0.072], ["C", 0.3333, 0.3333, 0.072], ["C", 0.5, 0.6667, 0.072], ["C", 0.5, 0.1667, 0.072], ["C", 0.6667, 0.5, 0.072], ["C", 0.8333, 0.8333, 0.072], ["C", 0.6667, 1.0, 0.072], ["C", 0.8333, 0.3333, 0.072], ["C", 0.0, 0.6667, 0.072], ["C", 0.0, 0.1667, 0.072], ["Si", 0.1667, 0.5, 0.1153], ["Si", 0.3333, 0.8333, 0.1153], ["Si", 0.1667, 1.0, 0.1153], ["Si", 0.3333, 0.3333, 0.1153], ["Si", 0.5, 0.6667, 0.1153], ["Si", 0.5, 0.1667, 0.1153], ["Si", 0.6667, 0.5, 0.1153], ["Si", 0.8333, 0.8333, 0.1153], ["Si", 0.6667, 1.0, 0.1153], ["Si", 0.8333, 0.3333, 0.1153], ["Si", 0.0, 0.6667, 0.1153], ["Si", 0.0, 0.1667, 0.1153], ["C", 0.1667, 0.6667, 0.1298], ["C", 0.3333, 0.0, 0.1298], ["C", 0.1667, 0.1667, 0.1298], ["C", 0.3333, 0.5, 0.1298], ["C", 0.5, 0.8333, 0.1298], ["C", 0.5, 0.3333, 0.1298], ["C", 0.6667, 0.6667, 0.1298], ["C", 0.8333, 0.0, 0.1298], ["C", 0.6667, 0.1667, 0.1298], ["C", 0.8333, 0.5, 0.1298], ["C", 0.0, 0.8333, 0.1298], ["C", 0.0, 0.3333, 0.1298], ["Si", 0.1667, 0.6667, 0.173], ["Si", 0.3333, 0.0, 0.173], ["Si", 0.1667, 0.1667, 0.173], ["Si", 0.3333, 0.5, 0.173], ["Si", 0.5, 0.8333, 0.173], ["Si", 0.5, 0.3333, 0.173], ["Si", 0.6667, 0.6667, 0.173], ["Si", 0.8333, 0.0, 0.173], ["Si", 0.6667, 0.1667, 0.173], ["Si", 0.8333, 0.5, 0.173], ["Si", 0.0, 0.8333, 0.173], ["Si", 0.0, 0.3333, 0.173], ["C", 1.0, 0.5, 0.1873], ["C", 0.1667, 0.8333, 0.1873], ["C", 0.0, 0.0, 0.1873], ["C", 0.1667, 0.3333, 0.1873], ["C", 0.3333, 0.6667, 0.1873], ["C", 0.3333, 0.1667, 0.1873], ["C", 0.5, 0.5, 0.1873], ["C", 0.6667, 0.8333, 0.1873], ["C", 0.5, 1.0, 0.1873], ["C", 0.6667, 0.3333, 0.1873], ["C", 0.8333, 0.6667, 0.1873], ["C", 0.8333, 0.1667, 0.1873], ["Si", 1.0, 0.5, 0.2307], ["Si", 0.1667, 0.8333, 0.2307], ["Si", 0.0, 0.0, 0.2307], ["Si", 0.1667, 0.3333, 0.2307], ["Si", 0.3333, 0.6667, 0.2307], ["Si", 0.3333, 0.1667, 0.2307], ["Si", 0.5, 0.5, 0.2307], ["Si", 0.6667, 0.8333, 0.2307], ["Si", 0.5, 1.0, 0.2307], ["Si", 0.6667, 0.3333, 0.2307], ["Si", 0.8333, 0.6667, 0.2307], ["Si", 0.8333, 0.1667, 0.2307], ["C", 0.1667, 0.6667, 0.2451], ["C", 0.3333, 0.0, 0.2451], ["C", 0.1667, 0.1667, 0.2451], ["C", 0.3333, 0.5, 0.2451], ["C", 0.5, 0.8333, 0.2451], ["C", 0.5, 0.3333, 0.2451], ["C", 0.6667, 0.6667, 0.2451], ["C", 0.8333, 0.0, 0.2451], ["C", 0.6667, 0.1667, 0.2451], ["C", 0.8333, 0.5, 0.2451], ["C", 0.0, 0.8333, 0.2451], ["C", 0.0, 0.3333, 0.2451], ["H", 0.1667, 0.6667, 0.2696], ["H", 0.3333, 0.0, 0.2696], ["H", 0.1667, 0.1667, 0.2696], ["H", 0.3333, 0.5, 0.2696], ["H", 0.5, 0.8333, 0.2696], ["H", 0.5, 0.3333, 0.2696], ["H", 0.6667, 0.6667, 0.2696], ["H", 0.8333, 0.0, 0.2696], ["H", 0.6667, 0.1667, 0.2696], ["H", 0.8333, 0.5, 0.2696], ["H", 0.0, 0.8333, 0.2696], ["H", 0.0, 0.3333, 0.2696], ["O", 0.3239, 0.6546, 0.8377], ["Zr", 0.1734, 0.9871, 0.6918], ["O", 0.1695, 0.0004, 0.911], ["O", 0.346, 0.3351, 0.8474], ["O", 0.1827, 0.4682, 0.7188], ["O", 0.606, 0.3035, 0.7709], ["O", 0.9129, 0.4659, 0.7143], ["Zr", 0.65, 0.023, 0.6963], ["O", 0.8459, 0.1933, 0.6678], ["O", 0.455, 0.1832, 0.9065], ["O", 0.513, 0.6541, 0.7326], ["O", 0.028, 0.5263, 0.7874], ["O", 0.6917, 0.7821, 0.781], ["O", 0.3189, 0.8422, 0.9042], ["Zr", 0.3816, 0.5411, 0.6978], ["O", 0.8776, 0.5088, 0.8406], ["O", 0.0639, 0.0591, 0.7254], ["Zr", 0.3557, 0.0085, 0.9324], ["Zr", 0.6271, 0.693, 0.9289], ["O", 0.839, 0.5606, 0.7587], ["O", 0.1602, 0.328, 0.9625], ["O", 0.6529, 0.5089, 0.9142], ["Zr", 0.286, 0.8347, 0.8549], ["O", 0.026, 0.0027, 0.6655], ["O", 0.547, 0.0011, 0.7875], ["Nb", 0.9697, 0.4455, 0.8656], ["O", 0.5072, 0.9631, 0.85], ["O", 0.3335, 0.342, 0.7192], ["O", 0.5816, 0.244, 0.8311], ["O", 0.8298, 0.6723, 0.9626], ["O", 0.8475, 0.6597, 0.667], ["O", 0.3445, 0.1719, 0.9632], ["O", 0.3317, 0.1674, 0.6637], ["O", 0.8203, 0.2299, 0.7908], ["O", 0.8276, 0.2287, 0.8503], ["Nb", 0.8799, 0.6316, 0.7084], ["O", 0.25, 0.0069, 0.8524], ["O", 0.4546, 0.4429, 0.7827], ["O", 0.9954, 0.9963, 0.9637], ["O", 0.7138, 0.5797, 0.8055], ["Nb", 0.6465, 0.1142, 0.8269], ["O", 0.773, 0.9885, 0.8263], ["O", 0.0839, 0.1132, 0.8384], ["O", 0.007, 0.0989, 0.7795], ["Zr", 0.207, 0.1558, 0.8783], ["Zr", 0.9846, 0.8597, 0.9313], ["O", 0.0988, 0.4013, 0.8411], ["Zr", 0.1789, 0.6509, 0.9259], ["Zr", 0.9634, 0.193, 0.8181], ["O", 0.9226, 0.8073, 0.8333], ["Zr", 0.9363, 0.651, 0.8018], ["O", 0.1539, 0.4698, 0.9051], ["O", 0.4815, 0.9244, 0.728], ["O", 0.4923, 0.006, 0.963], ["O", 0.4835, 0.4736, 0.6663], ["Zr", 0.5222, 0.4006, 0.8208], ["O", 0.3099, 0.6676, 0.9613], ["O", 0.6551, 0.2016, 0.7227], ["Nb", 0.9016, 0.934, 0.7495], ["O", 0.8501, 0.1808, 0.9612], ["O", 0.0588, 0.7855, 0.7152], ["O", 0.999, 0.5022, 0.9612], ["O", 0.1183, 0.6413, 0.8725], ["O", 0.0364, 0.1584, 0.8994], ["O", 0.0106, 0.5061, 0.6627], ["O", 0.6599, 0.3484, 0.9625], ["O", 0.7469, 0.9667, 0.7363], ["O", 0.1882, 0.8531, 0.663], ["O", 0.5552, 0.5976, 0.8469], ["O", 0.5151, 0.0206, 0.665], ["Zr", 0.4634, 0.342, 0.932], ["O", 0.9488, 0.252, 0.7289], ["O", 0.34, 0.6856, 0.7752], ["O", 0.8071, 0.7506, 0.7285], ["O", 0.3262, 0.3537, 0.9035], ["O", 0.307, 0.0893, 0.7846], ["Zr", 0.502, 0.2988, 0.6949], ["O", 0.1534, 0.3476, 0.6657], ["Zr", 0.6338, 0.5683, 0.7583], ["Zr", 0.7299, 0.7795, 0.8277], ["O", 0.3613, 0.106, 0.7186], ["O", 0.3494, 0.6582, 0.6659], ["O", 0.8748, 0.3727, 0.9053], ["O", 0.6696, 0.8752, 0.6683], ["O", 0.1576, 0.7871, 0.8157], ["Zr", 0.1353, 0.9837, 0.8114], ["O", 0.4677, 0.6622, 0.9013], ["O", 0.9866, 0.8453, 0.7768], ["O", 0.6473, 0.4808, 0.7171], ["O", 0.6566, 0.8257, 0.9632], ["Zr", 0.543, 0.8336, 0.7598], ["O", 0.1725, 0.8468, 0.9615], ["O", 0.8113, 0.8177, 0.9076], ["O", 0.1668, 0.3712, 0.786], ["Nb", 0.0109, 0.3724, 0.6915], ["Zr", 0.1476, 0.2754, 0.7441], ["Zr", 0.0129, 0.2775, 0.9298], ["O", 0.9956, 0.6756, 0.9184], ["Zr", 0.3553, 0.5185, 0.8697], ["O", 0.6535, 0.3324, 0.6642], ["Zr", 0.4652, 0.0988, 0.7572], ["Zr", 0.8051, 0.3432, 0.7544], ["O", 0.5034, 0.5129, 0.9629], ["Zr", 0.8194, 0.4936, 0.9332], ["Nb", 0.2051, 0.5547, 0.8012]]}, "structure_after_r2scan": {"lattice_angstrom": [[9.228, 5.328, 0.0], [-9.228, 5.328, 0.0], [0.0, 0.0, 43.663]], "sites_fractional": [["Si", 0.0013, 0.5014, 0.6256], ["Si", 0.1697, 0.8335, 0.6262], ["Si", 0.0025, 0.9985, 0.6282], ["Si", 0.1644, 0.3339, 0.6272], ["Si", 0.3358, 0.6652, 0.6286], ["Si", 0.3314, 0.1651, 0.6256], ["Si", 0.4968, 0.4937, 0.6281], ["Si", 0.6666, 0.8389, 0.6307], ["Si", 0.5, 0.0012, 0.6275], ["Si", 0.6646, 0.331, 0.6269], ["Si", 0.8347, 0.6644, 0.6287], ["Si", 0.8348, 0.1692, 0.628], ["C", 0.1697, 0.6666, 0.6132], ["C", 0.3348, 0.0007, 0.6121], ["C", 0.1654, 0.1675, 0.6131], ["C", 0.3333, 0.4983, 0.6134], ["C", 0.5, 0.8335, 0.614], ["C", 0.4993, 0.3319, 0.6124], ["C", 0.666, 0.6674, 0.6165], ["C", 0.8352, 0.0012, 0.6149], ["C", 0.6682, 0.1665, 0.6132], ["C", 0.8324, 0.499, 0.6132], ["C", 0.9993, 0.8307, 0.6133], ["C", 0.9991, 0.3331, 0.6126], ["Si", 0.1677, 0.6668, 0.5699], ["Si", 0.3339, 0.0001, 0.5695], ["Si", 0.1662, 0.167, 0.5699], ["Si", 0.3333, 0.4995, 0.5701], ["Si", 0.5, 0.8332, 0.5706], ["Si", 0.4997, 0.3331, 0.5696], ["Si", 0.6665, 0.6672, 0.5712], ["Si", 0.8334, 0.0001, 0.5708], ["Si", 0.6671, 0.1665, 0.57], ["Si", 0.833, 0.4999, 0.5699], ["Si", 0.9993, 0.8325, 0.5702], ["Si", 0.9995, 0.3327, 0.5696], ["C", 0.1667, 0.5, 0.5557], ["C", 0.3333, 0.8333, 0.5557], ["C", 0.1667, 1.0, 0.5557], ["C", 0.3333, 0.3333, 0.5557], ["C", 0.5, 0.6667, 0.5557], ["C", 0.5, 0.1667, 0.5557], ["C", 0.6667, 0.5, 0.5557], ["C", 0.8333, 0.8333, 0.5557], ["C", 0.6667, 1.0, 0.5557], ["C", 0.8333, 0.3333, 0.5557], ["C", 0.0, 0.6667, 0.5557], ["C", 0.0, 0.1667, 0.5557], ["Si", 0.1667, 0.5, 0.5123], ["Si", 0.3333, 0.8333, 0.5123], ["Si", 0.1667, 1.0, 0.5123], ["Si", 0.3333, 0.3333, 0.5123], ["Si", 0.5, 0.6667, 0.5123], ["Si", 0.5, 0.1667, 0.5123], ["Si", 0.6667, 0.5, 0.5123], ["Si", 0.8333, 0.8333, 0.5123], ["Si", 0.6667, 1.0, 0.5123], ["Si", 0.8333, 0.3333, 0.5123], ["Si", 0.0, 0.6667, 0.5123], ["Si", 0.0, 0.1667, 0.5123], ["C", 0.1667, 0.6667, 0.4979], ["C", 0.3333, 0.0, 0.4979], ["C", 0.1667, 0.1667, 0.4979], ["C", 0.3333, 0.5, 0.4979], ["C", 0.5, 0.8333, 0.4979], ["C", 0.5, 0.3333, 0.4979], ["C", 0.6667, 0.6667, 0.4979], ["C", 0.8333, 0.0, 0.4979], ["C", 0.6667, 0.1667, 0.4979], ["C", 0.8333, 0.5, 0.4979], ["C", 0.0, 0.8333, 0.4979], ["C", 0.0, 0.3333, 0.4979], ["Si", 0.1667, 0.6667, 0.4546], ["Si", 0.3333, 0.0, 0.4546], ["Si", 0.1667, 0.1667, 0.4546], ["Si", 0.3333, 0.5, 0.4546], ["Si", 0.5, 0.8333, 0.4546], ["Si", 0.5, 0.3333, 0.4546], ["Si", 0.6667, 0.6667, 0.4546], ["Si", 0.8333, 0.0, 0.4546], ["Si", 0.6667, 0.1667, 0.4546], ["Si", 0.8333, 0.5, 0.4546], ["Si", 0.0, 0.8333, 0.4546], ["Si", 0.0, 0.3333, 0.4546], ["C", 1.0, 0.5, 0.4403], ["C", 0.1667, 0.8333, 0.4403], ["C", 0.0, 0.0, 0.4403], ["C", 0.1667, 0.3333, 0.4403], ["C", 0.3333, 0.6667, 0.4403], ["C", 0.3333, 0.1667, 0.4403], ["C", 0.5, 0.5, 0.4403], ["C", 0.6667, 0.8333, 0.4403], ["C", 0.5, 1.0, 0.4403], ["C", 0.6667, 0.3333, 0.4403], ["C", 0.8333, 0.6667, 0.4403], ["C", 0.8333, 0.1667, 0.4403], ["Si", 1.0, 0.5, 0.397], ["Si", 0.1667, 0.8333, 0.397], ["Si", 0.0, 0.0, 0.397], ["Si", 0.1667, 0.3333, 0.397], ["Si", 0.3333, 0.6667, 0.397], ["Si", 0.3333, 0.1667, 0.397], ["Si", 0.5, 0.5, 0.397], ["Si", 0.6667, 0.8333, 0.397], ["Si", 0.5, 1.0, 0.397], ["Si", 0.6667, 0.3333, 0.397], ["Si", 0.8333, 0.6667, 0.397], ["Si", 0.8333, 0.1667, 0.397], ["C", 0.1667, 0.6667, 0.3825], ["C", 0.3333, 0.0, 0.3825], ["C", 0.1667, 0.1667, 0.3825], ["C", 0.3333, 0.5, 0.3825], ["C", 0.5, 0.8333, 0.3825], ["C", 0.5, 0.3333, 0.3825], ["C", 0.6667, 0.6667, 0.3825], ["C", 0.8333, 0.0, 0.3825], ["C", 0.6667, 0.1667, 0.3825], ["C", 0.8333, 0.5, 0.3825], ["C", 0.0, 0.8333, 0.3825], ["C", 0.0, 0.3333, 0.3825], ["H", 0.1667, 0.6667, 0.358], ["H", 0.3333, 0.0, 0.358], ["H", 0.1667, 0.1667, 0.358], ["H", 0.3333, 0.5, 0.358], ["H", 0.5, 0.8333, 0.358], ["H", 0.5, 0.3333, 0.358], ["H", 0.6667, 0.6667, 0.358], ["H", 0.8333, 0.0, 0.358], ["H", 0.6667, 0.1667, 0.358], ["H", 0.8333, 0.5, 0.358], ["H", 0.0, 0.8333, 0.358], ["H", 0.0, 0.3333, 0.358], ["Si", 0.0009, 0.4989, 0.0001], ["Si", 0.1674, 0.8345, 0.9999], ["Si", 0.9985, 0.0, 0.0003], ["Si", 0.1663, 0.3321, 0.9998], ["Si", 0.3307, 0.667, 0.9991], ["Si", 0.3332, 0.1649, 0.0008], ["Si", 0.4997, 0.502, 0.0006], ["Si", 0.6651, 0.8333, 0.0002], ["Si", 0.5001, 0.999, 0.0001], ["Si", 0.664, 0.3327, 0.0005], ["Si", 0.8317, 0.6674, 0.0006], ["Si", 0.835, 0.1679, 0.9985], ["C", 0.1651, 0.667, 0.0141], ["C", 0.3333, 0.9993, 0.0147], ["C", 0.1668, 0.1661, 0.0142], ["C", 0.3324, 0.5007, 0.0137], ["C", 0.4982, 0.8321, 0.0142], ["C", 0.4985, 0.3338, 0.0146], ["C", 0.6663, 0.667, 0.0148], ["C", 0.8321, 0.0008, 0.014], ["C", 0.6675, 0.1671, 0.0135], ["C", 0.8332, 0.4998, 0.0138], ["C", 0.9998, 0.833, 0.0142], ["C", 0.0005, 0.3334, 0.0143], ["Si", 0.1664, 0.6667, 0.0575], ["Si", 0.3331, 0.9996, 0.0577], ["Si", 0.1667, 0.1665, 0.0575], ["Si", 0.333, 0.5002, 0.0573], ["Si", 0.4994, 0.8328, 0.0574], ["Si", 0.4996, 0.3333, 0.0578], ["Si", 0.6666, 0.6667, 0.0578], ["Si", 0.8329, 0.0003, 0.0573], ["Si", 0.6671, 0.1666, 0.0572], ["Si", 0.8335, 0.4999, 0.0575], ["Si", 0.0, 0.8331, 0.0576], ["Si", 1.0, 0.3332, 0.0574], ["C", 0.1667, 0.5, 0.072], ["C", 0.3333, 0.8333, 0.072], ["C", 0.1667, 1.0, 0.072], ["C", 0.3333, 0.3333, 0.072], ["C", 0.5, 0.6667, 0.072], ["C", 0.5, 0.1667, 0.072], ["C", 0.6667, 0.5, 0.072], ["C", 0.8333, 0.8333, 0.072], ["C", 0.6667, 1.0, 0.072], ["C", 0.8333, 0.3333, 0.072], ["C", 0.0, 0.6667, 0.072], ["C", 0.0, 0.1667, 0.072], ["Si", 0.1667, 0.5, 0.1153], ["Si", 0.3333, 0.8333, 0.1153], ["Si", 0.1667, 1.0, 0.1153], ["Si", 0.3333, 0.3333, 0.1153], ["Si", 0.5, 0.6667, 0.1153], ["Si", 0.5, 0.1667, 0.1153], ["Si", 0.6667, 0.5, 0.1153], ["Si", 0.8333, 0.8333, 0.1153], ["Si", 0.6667, 1.0, 0.1153], ["Si", 0.8333, 0.3333, 0.1153], ["Si", 0.0, 0.6667, 0.1153], ["Si", 0.0, 0.1667, 0.1153], ["C", 0.1667, 0.6667, 0.1298], ["C", 0.3333, 0.0, 0.1298], ["C", 0.1667, 0.1667, 0.1298], ["C", 0.3333, 0.5, 0.1298], ["C", 0.5, 0.8333, 0.1298], ["C", 0.5, 0.3333, 0.1298], ["C", 0.6667, 0.6667, 0.1298], ["C", 0.8333, 0.0, 0.1298], ["C", 0.6667, 0.1667, 0.1298], ["C", 0.8333, 0.5, 0.1298], ["C", 0.0, 0.8333, 0.1298], ["C", 0.0, 0.3333, 0.1298], ["Si", 0.1667, 0.6667, 0.173], ["Si", 0.3333, 0.0, 0.173], ["Si", 0.1667, 0.1667, 0.173], ["Si", 0.3333, 0.5, 0.173], ["Si", 0.5, 0.8333, 0.173], ["Si", 0.5, 0.3333, 0.173], ["Si", 0.6667, 0.6667, 0.173], ["Si", 0.8333, 0.0, 0.173], ["Si", 0.6667, 0.1667, 0.173], ["Si", 0.8333, 0.5, 0.173], ["Si", 0.0, 0.8333, 0.173], ["Si", 0.0, 0.3333, 0.173], ["C", 1.0, 0.5, 0.1873], ["C", 0.1667, 0.8333, 0.1873], ["C", 0.0, 0.0, 0.1873], ["C", 0.1667, 0.3333, 0.1873], ["C", 0.3333, 0.6667, 0.1873], ["C", 0.3333, 0.1667, 0.1873], ["C", 0.5, 0.5, 0.1873], ["C", 0.6667, 0.8333, 0.1873], ["C", 0.5, 1.0, 0.1873], ["C", 0.6667, 0.3333, 0.1873], ["C", 0.8333, 0.6667, 0.1873], ["C", 0.8333, 0.1667, 0.1873], ["Si", 1.0, 0.5, 0.2307], ["Si", 0.1667, 0.8333, 0.2307], ["Si", 0.0, 0.0, 0.2307], ["Si", 0.1667, 0.3333, 0.2307], ["Si", 0.3333, 0.6667, 0.2307], ["Si", 0.3333, 0.1667, 0.2307], ["Si", 0.5, 0.5, 0.2307], ["Si", 0.6667, 0.8333, 0.2307], ["Si", 0.5, 1.0, 0.2307], ["Si", 0.6667, 0.3333, 0.2307], ["Si", 0.8333, 0.6667, 0.2307], ["Si", 0.8333, 0.1667, 0.2307], ["C", 0.1667, 0.6667, 0.2451], ["C", 0.3333, 0.0, 0.2451], ["C", 0.1667, 0.1667, 0.2451], ["C", 0.3333, 0.5, 0.2451], ["C", 0.5, 0.8333, 0.2451], ["C", 0.5, 0.3333, 0.2451], ["C", 0.6667, 0.6667, 0.2451], ["C", 0.8333, 0.0, 0.2451], ["C", 0.6667, 0.1667, 0.2451], ["C", 0.8333, 0.5, 0.2451], ["C", 0.0, 0.8333, 0.2451], ["C", 0.0, 0.3333, 0.2451], ["H", 0.1667, 0.6667, 0.2696], ["H", 0.3333, 0.0, 0.2696], ["H", 0.1667, 0.1667, 0.2696], ["H", 0.3333, 0.5, 0.2696], ["H", 0.5, 0.8333, 0.2696], ["H", 0.5, 0.3333, 0.2696], ["H", 0.6667, 0.6667, 0.2696], ["H", 0.8333, 0.0, 0.2696], ["H", 0.6667, 0.1667, 0.2696], ["H", 0.8333, 0.5, 0.2696], ["H", 0.0, 0.8333, 0.2696], ["H", 0.0, 0.3333, 0.2696], ["O", 0.3024, 0.6219, 0.8388], ["Zr", 0.1653, 0.9766, 0.6915], ["O", 0.1751, 0.9981, 0.9107], ["O", 0.33, 0.3185, 0.8464], ["O", 0.1715, 0.4506, 0.7188], ["O", 0.5944, 0.2853, 0.7703], ["O", 0.9035, 0.4484, 0.7145], ["Zr", 0.6426, 0.0083, 0.6961], ["O", 0.8421, 0.1855, 0.6672], ["O", 0.4764, 0.1766, 0.9089], ["O", 0.4988, 0.6332, 0.7321], ["O", 0.0105, 0.501, 0.7864], ["O", 0.6793, 0.7645, 0.7802], ["O", 0.305, 0.8237, 0.9034], ["Zr", 0.3676, 0.5243, 0.6966], ["O", 0.8443, 0.4775, 0.8385], ["O", 0.0525, 0.0397, 0.7256], ["Zr", 0.36, 0.9984, 0.9322], ["Zr", 0.6362, 0.6871, 0.9302], ["O", 0.8261, 0.5418, 0.7578], ["O", 0.1616, 0.3244, 0.9624], ["O", 0.6554, 0.4999, 0.914], ["Zr", 0.2638, 0.8088, 0.8548], ["O", 0.0217, 0.9965, 0.6651], ["O", 0.53, 0.9777, 0.7868], ["Nb", 0.9424, 0.4212, 0.8636], ["O", 0.4839, 0.9327, 0.8492], ["O", 0.3216, 0.3236, 0.7179], ["O", 0.5535, 0.2126, 0.8299], ["O", 0.8289, 0.668, 0.9623], ["O", 0.8414, 0.6507, 0.6667], ["O", 0.3448, 0.1632, 0.9629], ["O", 0.3249, 0.158, 0.6633], ["O", 0.8017, 0.2047, 0.7907], ["O", 0.7992, 0.1985, 0.8507], ["Nb", 0.8708, 0.6161, 0.7079], ["O", 0.2323, 0.9834, 0.8516], ["O", 0.4404, 0.4204, 0.7822], ["O", 0.9973, 0.9939, 0.9632], ["O", 0.6993, 0.5615, 0.804], ["Nb", 0.6231, 0.0865, 0.8269], ["O", 0.7525, 0.9627, 0.8262], ["O", 0.0684, 0.0911, 0.837], ["O", 0.9872, 0.0762, 0.779], ["Zr", 0.1924, 0.1401, 0.8768], ["Zr", 0.9922, 0.8552, 0.9321], ["O", 0.0652, 0.3734, 0.8391], ["Zr", 0.1766, 0.638, 0.9279], ["Zr", 0.9395, 0.1646, 0.8182], ["O", 0.91, 0.7855, 0.8323], ["Zr", 0.9216, 0.6287, 0.8007], ["O", 0.1623, 0.4654, 0.906], ["O", 0.4709, 0.9054, 0.7272], ["O", 0.4929, 0.9968, 0.963], ["O", 0.4773, 0.4646, 0.6659], ["Zr", 0.509, 0.381, 0.8205], ["O", 0.3131, 0.6644, 0.9618], ["O", 0.6483, 0.1836, 0.723], ["Nb", 0.8875, 0.9137, 0.7495], ["O", 0.8507, 0.1787, 0.9612], ["O", 0.0487, 0.7693, 0.7143], ["O", 0.0005, 0.4972, 0.9616], ["O", 0.0894, 0.6132, 0.87], ["O", 0.0298, 0.1509, 0.898], ["O", 0.005, 0.4979, 0.6632], ["O", 0.6609, 0.3437, 0.9627], ["O", 0.734, 0.9453, 0.7354], ["O", 0.1831, 0.8452, 0.663], ["O", 0.5462, 0.5751, 0.8468], ["O", 0.5116, 0.0139, 0.6649], ["Zr", 0.4661, 0.3311, 0.9322], ["O", 0.9389, 0.2328, 0.7281], ["O", 0.3275, 0.6621, 0.776], ["O", 0.7946, 0.7314, 0.7278], ["O", 0.3247, 0.333, 0.9028], ["O", 0.2893, 0.0646, 0.7827], ["Zr", 0.4939, 0.2843, 0.6942], ["O", 0.1508, 0.3436, 0.6654], ["Zr", 0.6189, 0.5473, 0.7576], ["Zr", 0.7166, 0.7562, 0.8274], ["O", 0.3557, 0.0909, 0.7176], ["O", 0.3454, 0.6515, 0.6658], ["O", 0.8738, 0.3629, 0.9055], ["O", 0.6668, 0.8674, 0.6677], ["O", 0.1429, 0.7631, 0.8144], ["Zr", 0.1211, 0.9617, 0.8106], ["O", 0.4764, 0.6498, 0.9018], ["O", 0.9734, 0.8233, 0.7759], ["O", 0.6371, 0.464, 0.7164], ["O", 0.6576, 0.822, 0.9631], ["Zr", 0.5275, 0.8112, 0.7591], ["O", 0.1721, 0.841, 0.9616], ["O", 0.8185, 0.8098, 0.9081], ["O", 0.1545, 0.3512, 0.7855], ["Nb", 0.0008, 0.3588, 0.6914], ["Zr", 0.1378, 0.2571, 0.7436], ["Zr", 0.0127, 0.2696, 0.9302], ["O", 0.9964, 0.6673, 0.9186], ["Zr", 0.3527, 0.5037, 0.8723], ["O", 0.6487, 0.3243, 0.664], ["Zr", 0.4541, 0.0803, 0.7567], ["Zr", 0.7951, 0.325, 0.7547], ["O", 0.505, 0.5048, 0.9626], ["Zr", 0.8202, 0.4863, 0.9336], ["Nb", 0.1884, 0.5304, 0.8013]]}, "definitions": "The barrier for holes is the channel's valence edge less the insulator's, and that for electrons is the insulator's conduction edge less the channel's. By our own rule, the glass's valence edge passes over one filled level for every 20 anions, which in oxides usually puts it 0.2 to 0.7 eV under the highest, and with nitrogen can put it further. Its conduction edge passes over up to as many empty levels that are spread over fewer than ten atoms.", "run_times": ["r²SCAN and HSE06 on the channel's crystal (8 atoms): 8 s on 16 vCPUs (Intel Xeon).", "melt, quench and vibrations of the glass with PET-MAD, 6 runs (93 atoms): 754 to 887 s each on 4 vCPUs (Intel Xeon).", "r²SCAN relaxation of the glass in the DFT code, 6 runs (93 atoms): 118 to 529 s each on 16 vCPUs (AMD EPYC, Intel Xeon).", "levels of the glass in the DFT code, once with HSE06 and twice with dielectric-dependent PBE0, 6 runs (93 atoms): 171 to 803 s each on 16 vCPUs (AMD EPYC, Intel Xeon).", "melt and quench of the insulator on the channel with PET-MAD, 10 runs (273 atoms): 544 to 1,616 s each on 16 vCPUs (AMD EPYC, Intel Xeon).", "r²SCAN relaxation of the stack in the DFT code, 10 runs (369 atoms): 188 to 646 s each on 16 vCPUs (AMD EPYC, Intel Xeon)."]}